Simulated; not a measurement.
{"formula": "Co2CuAl3", "space_group": "P4/mmm", "property": "magnetic ground state among collinear orders", "method": {"name": "r²SCAN", "program": "dft", "known_error": "On metals of V to Ni other than oxides and halides in our tests, it told rightly whether a magnet has a net moment or is an antiferromagnet in 82 of 96, made strong magnets' net moments 14% too large on average, and gave moments to 13 of 22 that have no magnetic order. Its competing phases and elements may have used any of our builds. Put on one zero, their energies agreed within 0.13 meV per atom in nine of ten, but about one magnetic run in fifty ended in another state."}, "notes": ["The moments are spins alone, and a site's is that within a sphere whose radius is about 0.4 of its atom's shortest bond.", "r²SCAN puts the magnetic metals Cr, Fe and Co too low in energy beside many of their compounds, so one that has been made can seem unstable, most of all where that element is among its competing phases.", "Plain r²SCAN's moments in the antiferromagnetic metals that we tested were about right where the measured ones are large, but 1 to 2 μB too high where those are about 2 μB or less. Plain r²SCAN also gives moments, small or large, to many metals that have no magnetic order."], "caution": "Some of these results are doubtful; see the notes after them.", "values": {"magnetic_order": "antiferromagnetic", "kind_of_order_is_decided_in_this_method": true, "net_moment_μB_per_formula_unit": 0.0, "site_moments_μB": {"Co": [0.71, -0.71]}, "list_of_orders": [{"order": "parallel spins", "energy_meV_per_magnetic_atom": 0}, {"order": "spins opposed in all of the Co–Co pairs at 2.84 Å, none at 2.89 Å and none at 5.70 Å", "energy_meV_per_magnetic_atom": 0.6}, {"order": "spins opposed in all of the Co–Co pairs at 2.84 Å, none at 2.89 Å and all at 5.70 Å", "energy_meV_per_magnetic_atom": 8.5}, {"order": "spins opposed in none of the Co–Co pairs at 2.84 Å, none at 2.89 Å and all at 5.70 Å", "energy_meV_per_magnetic_atom": 10.7}, {"order": "the ground state's order (spins opposed in none of the Co–Co pairs at 2.84 Å, half at 2.89 Å and all at 5.70 Å)", "energy_meV_per_magnetic_atom": 16.3}]}, "structure": {"cell": {"a": 2.848, "c": 8.803}, "sites": [["Co", "2g", 0, 0, 0.337], ["Cu", "1a", 0, 0, 0], ["Al", "1d", 0.5, 0.5, 0.5], ["Al", "2h", 0.5, 0.5, 0.1797]], "relaxed_in": "r²SCAN", "starting_structure": "a calculated one from the Alexandria database"}, "ground_state": {"method": "r²SCAN", "program": "dft", "energy_above_hull_meV_per_atom": 7}, "notes_on_the_results": {"notes": ["By their coarse meshes of k-points, the list's energies can be several meV off.", "Spins are opposed in half of the Co–Co pairs at 2.85 Å and in none at 2.87 Å.", "This is the lowest state found from 14 collinear starts. The list's distances and energies, per Co, are from rougher runs with fewer k-points, on the structure relaxed from parallel spins. With the two compared states relaxed and with the full k-points, this state lies 6.1 meV per Co below parallel spins. The list leaves out further states, from +13.0 up.", "In its magnetic order, a distortion strains the crystal by up to 0.9%, which is averaged out in the structure that is given."]}}